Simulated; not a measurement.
{"material": "Fm-3m La(111) on P6₄22 TaSi₂(0001)", "family": "joints between two conductors", "design": {"substrate": "TaSi2", "film": "La Fm-3m", "fit": 1}, "method": "One abrupt interface between two stoichiometric slabs in vacuum, at 0 K, with the film strained to the substrate. Indices are on the axes of each space group's standard setting. Each crystal was relaxed beforehand in r²SCAN+rVV10 in VASP. The learned potential PET-MAD ranked its faces and endings, and with D3 chose the arrangement, and but for magnetic metals and some other magnets set the film's thinning and inner displacements and each slab's far face, which DFT holds as they are. r²SCAN+rVV10 in our DFT code (PAW, 480 eV, dipole correction) relaxed up to 6 Å on each side of the interface, and the same atoms of each slab alone, for up to three pairs of endings. The values are those of the pair with the highest work of separation less the cost of its two cuts, which is the potential's less what the bare slabs gain in DFT.", "check_against_measurements": {"summary": "The works were compared with published values for 30 pairs. The 6 pairs of solid elements, whose values rest on estimated surface energies, were 0.27 J/m² off (root mean square), but the 24 of a metal on a carbide, nitride or boride, mostly measured as liquid drops and then raised by 28% (the median by which the solid metals' calculated surface energies exceed their liquids' measured surface tensions), were 1.3 J/m² too high on average, and their differences hardly beat predicting none (1.15 against 1.26 J/m²). The work functions of 41 faces, nearly all of elements, were 0.31 eV off, and 0.11 eV too low on average. Works between other compounds, and the distance, are unchecked. About a fifth of the library was added after this comparison: most of its magnets, ordered alloys and semimetals, every crystal of over 24 atoms, and those with Pr, Nd or a noble gas.", "properties": {"work of separation": {"bar": "missed, with an error in a change of 1.18 J/m², against a bar of 0.45 and 1.44 for predicting no change", "least_change_taken_as_resolved": "1.45 J/m²"}, "contact potential": {"bar": "missed, with an error in a change of 0.41 eV, against a bar of 0.30 and 0.82 for predicting no change", "least_change_taken_as_resolved": "0.45 eV"}}}, "warnings": ["Nothing tests how far the two crystals would react in time, or whether this interface could be grown. Other faces, endings or oxygen contents can give very different values."], "substrate": {"formula": "TaSi2", "space_group": "P6_422", "lattice_lengths_A": [4.767, 4.767, 6.553], "face": "(0001)", "cells_in_the_ending": 1, "outer_planes_before_relaxing": "TaSi₂, TaSi₂ at 2.2 Å", "on_the_relaxed_bare_face": "each element's outermost atom lies at a depth of 0.0 Å for Si and 0.2 Å for Ta", "bare_work_function_eV": 4.25}, "film": {"formula": "La", "space_group": "Fm-3m", "lattice_lengths_A": [5.255, 5.255, 5.255], "face": "(111)", "cells_in_the_ending": 1, "outer_planes_before_relaxing": "La, La at 3.0 Å", "note": "The lattice lengths are the unstrained crystal's, and the bare levels the strained film's.", "bare_work_function_eV": 3.35}, "fit": "7 cells of La(111) on 4 of TaSi₂(0001), with [2-31] along [11-20], in 78.7 Å² and 100 atoms; the film is strained by −3.0% and −3.0% in the plane and +4.1% along its normal", "values": {"work_of_separation_J_per_m2": 3.09, "shortest_distance_across_A": 2.74, "contact_potential_eV": -0.9}, "standard_errors": {}, "definitions": {"work_of_separation_J_per_m2": "The energy to part the interface into two relaxed slabs, with the film still strained.", "shortest_distance_across_A": "The shortest distance between an atom of the substrate and one of the film.", "contact_potential_eV": "The film's work function less the substrate's, on the bare faces that join."}, "search": ["the learned potential PET-MAD, with D3's dispersion, relaxed 32 placings, and has a work of separation of 3.01 J/m² for this one", "TaSi₂ ends, before relaxing and in one cell of its face, in TaSi₂, TaSi₂ at 2.2 Å"], "other_endings": [], "bonding": "shortest distance across 2.74 Å (La–Si, the film's atom first); contacts within 1.17 times their covalent radii and 0.7 Å of both atoms' shortest: La–Si 22.9 per nm² at 2.74–3.66 Å, La–Ta 6.4 per nm² at 3.05–3.41 Å", "structure": {"cell_A": [[9.534, 0.0, 0.0], [-4.767, 8.257, 0.0], [0.0, 0.0, 35.84]], "symbols": "Ta Si Si Ta Si Si Ta Si Si Ta Si Si Ta Si Si Ta Si Si Ta Si Si Ta Si Si Ta Si Si Ta Si Si Ta Si Si Ta Si Si Ta Si Si Ta Si Si Ta Si Si Ta Si Si Ta Si Si Ta Si Si Ta Si Si Ta Si Si Ta Si Si Ta Si Si Ta Si Si Ta Si Si La La La La La La La La La La La La La La La La La La La La La La La La La La La La", "substrate_atoms": 72, "positions_from_the_learned_potential_A": [[1.19, 2.06, 6.68], [-1.23, 3.4, 6.57], [3.61, 0.73, 6.57], [2.38, 0.0, 8.77], [2.39, 2.82, 8.78], [-0.0, 1.31, 8.78], [3.58, 2.06, 10.94], [1.24, 3.47, 10.94], [1.14, 0.67, 10.95], [1.18, 2.06, 13.13], [-1.23, 3.47, 13.1], [3.62, 0.65, 13.14], [-2.38, 8.25, 15.33], [2.39, 2.83, 15.26], [0.04, 1.28, 15.34], [3.59, 2.15, 17.39], [1.27, 3.49, 17.41], [1.26, 0.76, 17.61], [-1.19, 6.19, 6.68], [-3.61, 7.53, 6.57], [1.22, 4.86, 6.57], [-0.0, 4.13, 8.77], [0.0, 6.95, 8.78], [-2.38, 5.44, 8.78], [1.19, 6.19, 10.94], [-1.14, 7.59, 10.94], [-1.24, 4.79, 10.95], [-1.18, 6.19, 13.14], [-3.63, 7.6, 13.14], [1.23, 4.79, 13.11], [-0.01, 4.13, 15.28], [-0.02, 6.97, 15.36], [-2.38, 5.42, 15.31], [1.17, 6.19, 17.45], [-1.24, 7.52, 17.57], [-1.19, 4.7, 17.6], [5.96, 2.06, 6.68], [3.54, 3.4, 6.57], [8.37, 0.73, 6.57], [7.15, 0.0, 8.77], [7.15, 2.82, 8.78], [4.77, 1.31, 8.78], [8.34, 2.06, 10.94], [6.01, 3.47, 10.94], [5.91, 0.67, 10.95], [5.95, 2.06, 13.12], [3.49, 3.46, 13.07], [8.39, 0.65, 13.15], [7.15, 0.0, 15.38], [7.22, 2.78, 15.23], [4.77, 1.3, 15.3], [8.35, 1.99, 17.42], [5.97, 3.41, 17.2], [5.91, 0.81, 17.66], [3.58, 6.19, 6.68], [1.16, 7.53, 6.57], [5.99, 4.86, 6.57], [4.77, 4.13, 8.77], [4.77, 6.95, 8.78], [2.38, 5.44, 8.78], [5.96, 6.19, 10.94], [3.63, 7.59, 10.94], [3.52, 4.79, 10.95], [3.58, 6.19, 13.12], [1.14, 7.61, 13.15], [6.05, 4.81, 13.09], [4.77, 4.12, 15.14], [4.77, 6.94, 15.32], [2.32, 5.48, 15.24], [5.96, 6.12, 17.44], [3.59, 7.43, 17.66], [3.6, 4.85, 17.22], [2.14, 8.25, 29.27], [1.46, 6.28, 26.29], [-0.55, 7.84, 23.46], [2.14, 8.05, 20.41], [2.82, 4.71, 29.27], [2.14, 2.75, 26.29], [0.39, 4.51, 23.17], [3.09, 4.94, 19.92], [-0.58, 5.89, 29.27], [-1.26, 3.93, 26.29], [6.17, 5.3, 23.32], [-1.0, 6.02, 20.29], [3.5, 1.17, 29.27], [-1.95, 7.46, 26.29], [0.9, 0.77, 23.41], [3.81, 0.88, 20.14], [0.1, 2.35, 29.27], [8.95, 0.39, 26.29], [7.38, 2.03, 22.97], [0.56, 2.72, 20.1], [6.23, 3.53, 29.27], [5.55, 1.57, 26.29], [3.87, 2.99, 23.14], [6.38, 3.44, 19.91], [-3.99, 7.07, 29.27], [4.86, 5.11, 26.29], [2.92, 6.55, 23.48], [-4.21, 7.67, 20.23]], "relaxed_positions_A": [[1.19, 2.06, 6.68], [-1.23, 3.4, 6.57], [3.61, 0.73, 6.57], [2.38, 0.0, 8.77], [2.39, 2.82, 8.78], [-0.0, 1.31, 8.78], [3.58, 2.06, 10.94], [1.24, 3.47, 10.94], [1.14, 0.67, 10.95], [1.17, 2.06, 13.14], [-1.23, 3.47, 13.12], [3.63, 0.66, 13.14], [-2.38, 8.26, 15.32], [2.37, 2.84, 15.32], [0.03, 1.28, 15.38], [3.57, 2.15, 17.43], [1.23, 3.5, 17.6], [1.27, 0.73, 17.65], [-1.19, 6.19, 6.68], [-3.61, 7.53, 6.57], [1.22, 4.86, 6.57], [-0.0, 4.13, 8.77], [0.0, 6.95, 8.78], [-2.38, 5.44, 8.78], [1.19, 6.19, 10.94], [-1.14, 7.59, 10.94], [-1.24, 4.79, 10.95], [-1.17, 6.2, 13.14], [-3.63, 7.59, 13.14], [1.23, 4.79, 13.13], [-0.0, 4.13, 15.32], [-0.03, 6.98, 15.38], [-2.38, 5.42, 15.32], [1.17, 6.21, 17.47], [-1.29, 7.55, 17.65], [-1.22, 4.75, 17.62], [5.96, 2.06, 6.68], [3.54, 3.4, 6.57], [8.37, 0.73, 6.57], [7.15, 0.0, 8.77], [7.15, 2.82, 8.78], [4.77, 1.31, 8.78], [8.34, 2.06, 10.94], [6.01, 3.47, 10.94], [5.91, 0.67, 10.95], [5.95, 2.07, 13.13], [3.48, 3.46, 13.1], [8.38, 0.65, 13.18], [7.15, 0.0, 15.45], [7.2, 2.8, 15.29], [4.77, 1.3, 15.35], [8.36, 2.04, 17.46], [5.95, 3.38, 17.27], [5.95, 0.86, 17.81], [3.58, 6.19, 6.68], [1.16, 7.53, 6.57], [5.99, 4.86, 6.57], [4.77, 4.13, 8.77], [4.77, 6.95, 8.78], [2.38, 5.44, 8.78], [5.96, 6.19, 10.94], [3.63, 7.59, 10.94], [3.52, 4.79, 10.95], [3.58, 6.19, 13.13], [1.15, 7.61, 13.18], [6.05, 4.8, 13.1], [4.77, 4.13, 15.17], [4.76, 6.96, 15.36], [2.33, 5.46, 15.29], [5.95, 6.1, 17.45], [3.59, 7.41, 17.81], [3.59, 4.87, 17.29], [2.03, 8.17, 29.4], [1.35, 6.21, 26.43], [-0.2, 7.84, 23.47], [2.3, 8.2, 20.57], [2.71, 4.64, 29.4], [2.03, 2.67, 26.43], [0.47, 4.4, 23.46], [3.03, 4.86, 19.99], [-0.7, 5.82, 29.4], [-1.38, 3.85, 26.43], [6.61, 5.54, 23.5], [-0.63, 5.97, 20.24], [3.39, 1.1, 29.4], [-2.06, 7.39, 26.43], [1.13, 0.78, 23.43], [3.9, 0.87, 20.18], [-0.02, 2.28, 29.4], [8.84, 0.31, 26.43], [7.28, 2.06, 23.43], [0.54, 2.36, 20.22], [6.11, 3.46, 29.4], [5.43, 1.49, 26.43], [3.88, 3.15, 23.41], [6.44, 3.44, 19.97], [-4.1, 7.0, 29.4], [4.75, 5.03, 26.43], [3.21, 6.6, 23.53], [-3.91, 7.43, 20.19]], "largest_force_eV_per_A": 0.076}, "run_times": ["structure search with the learned potential PET-MAD and D3 (100 atoms): 213 s on 16 vCPUs (AMD EPYC).", "r²SCAN+rVV10 relaxation of a slab in our DFT code (100 atoms): 2,127 s on 16 vCPUs (AMD EPYC).", "r²SCAN+rVV10 single point of a slab in our DFT code, 2 runs (28 to 100 atoms): 85 to 460 s each on 16 vCPUs (AMD EPYC).", "r²SCAN+rVV10 relaxation of a slab in our DFT code (72 atoms): 55 s on 16 vCPUs (AMD EPYC).", "r²SCAN+rVV10 single point of a slab in our DFT code (72 atoms): 23 s on 16 vCPUs (AMD EPYC).", "r²SCAN+rVV10 relaxation of a slab in our DFT code (28 atoms): 545 s on 16 vCPUs (AMD EPYC)."]}